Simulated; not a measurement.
{"formula": "AlN", "space_group": "R3m", "property": "second-order optical susceptibility", "method": {"name": "r²SCAN perturbation theory to third order, for the electrons at low frequency with the ions held", "program": "The DFT code for the response for the crystal's structure, with our own scripts for the figures over directions", "known_error": "In our tests on 17 crystals with gaps over 1.5 eV in r²SCAN, a main entry was typically 15% from the one measured with infrared light and at worst 3 times it, in NaNO₂, and small entries were far rougher."}, "notes": ["The response has local fields but no excitons, and keeps r²SCAN's own gap, which is about 4.9 eV on its k-mesh, though a mesh can miss the band edges.", "d is half of χ⁽²⁾, in Voigt's notation with x along a and z along c. Symmetry, and Kleinman's at low frequency, gives the entries that aren't listed, and all change sign in the inverted crystal.", "A powder's d is Kurtz and Perry's root mean square over orientations, which ignores phase matching. The largest d is a size, without its sign.", "Miller's ratio is the powder's d over the cube of the mean linear susceptibility.", "The remaining notes are on the crystal's structure and ground state.", "The gap in r²SCAN is typically 20 to 30% too narrow, by our tests."], "caution": "The crystal's structure or ground state is in some doubt; see the notes after the results.", "structure": {"cell": {"a": 3.096, "c": 37.681}, "sites": [["Al", "3a", 0, 0, 0], ["Al", "3a", 0, 0, 0.1332], ["Al", "3a", 0, 0, 0.2664], ["Al", "3a", 0, 0, 0.5329], ["Al", "3a", 0, 0, 0.733], ["N", "3a", 0, 0, 0.0828], ["N", "3a", 0, 0, 0.216], ["N", "3a", 0, 0, 0.4828], ["N", "3a", 0, 0, 0.6829], ["N", "3a", 0, 0, 0.9496]], "relaxed_in": "r²SCAN", "starting_structure": "a calculated one from the Open Quantum Materials Database"}, "values": {"powder_d_pm_per_V": 0.71, "largest_d_with_pump_and_harmonic_polarised_alike_pm_per_V": 1.53, "light_polarised_for_that_d": "along c", "d_pm_per_V": {"d33": 1.53, "d31": 0.16, "d22": 0.0}, "refractive_indices_for_light_polarised": {"across c": 2.062, "along c": 2.082}, "miller_ratio_pm_per_V": 0.02}, "measured": ["Measured on AlN (P63mc): refractive index 2.2 (at 400 nm, in the basal plane, 300 K).", "Measured on AlN (P63mc): refractive index 2.2 (at 589 nm, along c).", "Measured on AlN (P63mc): refractive index 2.092 (at 4000 nm, along c, 298 K).", "Measured on AlN (P63mc): refractive index 2.056 (at 4000 nm, in the basal plane, 298 K).", "Measured on AlN (wurtzite, P63mc): refractive index 2.16 (at 1550 nm, along c)."], "ground_state": {"method": "r²SCAN", "program": "dft", "energy_above_hull_meV_per_atom": 16, "magnetic_order": "none"}, "notes_on_the_results": {"notes": ["The structure was relaxed with older ones.", "The remaining notes are on the crystal's structure and ground state.", "The crystal lies 16 meV per atom above another structure of this formula, a measured one (COD 9008860) in space group P6_3mc."]}, "run_times": {"this_property": ["r²SCAN DFPT Raman tensors and χ⁽²⁾ with their ground state (10 atoms, 25 k-points, further k-points of its own for the field's response): 57 s on 16 vCPUs (Intel Xeon)."]}}